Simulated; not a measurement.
{"formula": "Tl2HgI8", "space_group": "C2/m", "property": "relaxed structure and formation energy", "method": {"name": "r²SCAN+rVV10", "program": "dft", "known_error": "On crystals of molecules or chains in our tests, it missed measured formation enthalpies by 0.07 eV per atom and volumes by 3% on average. Its competing phases and elements may have used any of our builds. Put on one zero, their energies agreed within 0.13 meV per atom in nine of ten, but about one magnetic run in fifty ended in another state."}, "notes": ["The values with spin–orbit coupling rest on a further run, with no atom moved. All the others leave it out.", "The hull is built from a list of measured and predicted phases of these elements, in the same method. Most of those were relaxed by a learned potential and then loosely by DFT, which in a few left the potential's cell as it was.", "Without spin–orbit coupling, which lowers free atoms of Tl, Pb, Bi and Po, the cohesive energy is too high.", "A label such as I1 counts that element's sites, in the structure's order.", "The formation energy is relative to hcp Tl, solid Hg and solid I₂.", "Our list of phases has no other structure of this formula, so none was compared.", "With spin–orbit coupling a gap in r²SCAN+rVV10 is usually too narrow, so it needn't be nearer the real one than the gap without."], "caution": "Some of these results are doubtful; see the notes after them.", "structure": {"cell": {"a": 15.171, "b": 8.483, "c": 7.143, "beta": 90.09}, "sites": [["Hg", "2a", 0, 0, 0], ["Tl", "4i", 0.1789, 0, 0.5942], ["I", "4i", 0.1853, 0, 0.2047], ["I", "4i", 0.3484, 0, 0.7342], ["I", "8j", 0.0744, 0.2479, 0.7504]], "relaxed_in": "r²SCAN+rVV10", "before_relaxation": {"source": "a guess, made by putting other elements into a known structure and scaling its cell", "space_group": "C2/m", "cell": {"a": 13.197, "b": 12.171, "c": 7.242, "beta": 93.44}, "sites": [["Hg", "2a", 0, 0, 0], ["Tl", "4i", 0.2135, 0, 0.6316], ["I", "4i", 0.2069, 0, 0.266], ["I", "4i", 0.4001, 0, 0.7512], ["I", "8j", 0.1084, 0.1695, 0.7588]]}}, "values": {"formation_energy_eV_per_atom": -0.282, "energy_above_hull_meV_per_atom": 87, "cohesive_energy_eV_per_atom": 1.83, "band_gap_eV": 0.85, "gap_is_direct": false, "least_direct_gap_eV": 0.88, "density_g_per_cm3": 5.87, "volume_Å3_per_atom": 41.79, "magnetic_order": "none", "formation_energy_with_spin_orbit_eV_per_atom": -0.279, "band_gap_with_spin_orbit_eV": 0.71, "least_direct_gap_with_spin_orbit_eV": 0.73, "dimensions_of_bonding": 1, "is_polar": false, "nearest_neighbours_Å": {"Tl–I": 2.76, "Hg–I": 2.98}, "neighbours": {"Hg": "6 I (4 at 2.98 and 2 at 3.17 Å) [HgI₆ octahedron, angles 87 to 93°]", "Tl": "4 I (1 at 2.76, 1 at 2.78 and 2 at 2.86 Å) [TlI₄ tetrahedron, angles 95 to 114°]", "I1": "1 Tl at 2.78 Å and 1 Hg at 3.17 Å (Tl–I–Hg 115°)", "I2": "1 Tl at 2.76 Å", "I3": "1 Tl at 2.86 Å and 1 Hg at 2.98 Å (Tl–I–Hg 86°)"}, "shortest_distances_of_other_pairs_Å": {"Hg–Tl": 3.97}, "lowest_mixture_of_other_formulas": [{"formula": "TlI3", "space_group": "Pnma", "share_of_atoms": 0.727, "formation_energy_eV_per_atom": -0.383, "structure_is_from": "the Materials Project"}, {"formula": "HgI2", "space_group": "Cmc2_1", "share_of_atoms": 0.273, "formation_energy_eV_per_atom": -0.332, "structure_is_from": "the Materials Project"}], "energy_above_that_mixture_meV_per_atom": 87}, "notes_on_the_results": {"notes": ["DFT reaches this structure both by itself and after a learned potential has taken the relaxation's first steps. No distortion of lower symmetry was looked for, except any that an order of spins or orbitals brings, so the crystal may be unstable against one.", "The crystal's relaxation moved far from the starting structure.", "Through its 6 I, Hg shares edges with 2 Tl, and corners with 2 Tl. Through its 4 I, Tl shares an edge with 1 Hg, and a corner with 1 Hg.", "The strongest bonds, judged by their lengths, form chains, and the shortest contact between those is I–I at 4.04 Å.", "No moments survive from a start with parallel spins.", "The band gap is indirect, from a point near k = (0.47, 0, −0.15) to a point near k = (0, 0, 0.33). At their nearest, the two edges' k-points lie 0.25 Å⁻¹ apart. The least direct gap lies at a point near k = (0, 0, 0.33). Here k is in the reciprocal axes of the conventional cell.", "At its size, the gap in r²SCAN+rVV10 is typically 20 to 40% too narrow, by our tests, and can be under half the real one."]}, "run_times": {"relaxation_and_ground_state": ["The learned potential PET-MAD, first guess at the structure, which DFT may not use (11 atoms): 19 s on 4 vCPUs (AMD EPYC).", "r²SCAN+rVV10 single point, 3 runs (11 atoms): from 15 s (30 k-points) to 20 s (16 k-points, spin-polarised) on 4 vCPUs (Intel Xeon), summing to 54 s.", "r²SCAN+rVV10 single point, 2 runs (11 atoms, 128 k-points): 13 to 21 s each on 16 vCPUs (Intel Xeon).", "r²SCAN+rVV10 relaxation, 5 runs (11 atoms): from 6 s (18 k-points, 2 steps) to 88 s (16 k-points, 13 steps) on 16 vCPUs (Intel Xeon), summing to 2.8 min.", "r²SCAN+rVV10 relaxation (11 atoms, 12 k-points, 13 steps): 31 s on 4 vCPUs (Intel Xeon).", "r²SCAN+rVV10 single point with band energies, 2 runs (11 atoms, 48 k-points): 14 s (bands at 27 k-points) and 21 s (bands at 90 k-points) on 16 vCPUs (Intel Xeon).", "r²SCAN+rVV10+SOC single point with band energies, 2 runs (11 atoms, 30 k-points): 24 s (bands at 12 k-points) and 30 s (with a search for the band edges over many further k-points) on 16 vCPUs (Intel Xeon).", "Together these used 84 vCPU-minutes."]}}